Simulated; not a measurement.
{"formula": "BiBrCl4", "space_group": "C2/c", "property": "refractive index and optical absorption", "method": {"name": "r²SCAN with spin–orbit coupling, by independent particles, with the shift that would give HSE06's gap without the coupling, and without excitons, local fields or phonons", "program": "dft", "known_error": "In our tests it missed 15 measured gaps of compounds of Tl, Pb or Bi by 0.4 eV on average, mostly too low, and eight refractive indices were 4% too high."}, "notes": ["Each transition is smeared by 0.1 eV, which limits how well an onset is placed.", "Local fields would lower the index and the absorption most for light polarised perpendicular to its layers. In our tests on four layered semiconductors, that index less the one within the layers was 0.2 to 0.6 too high, so a large birefringence may be half the real one, and a small one many times too small or of the wrong sign.", "The remaining notes are on the crystal's structure and ground state.", "The gap of a halide in r²SCAN+rVV10 is typically 25 to 35% too narrow, by our tests.", "With spin–orbit coupling a gap in r²SCAN+rVV10 is usually too narrow, so it needn't be nearer the real one than the gap without."], "caution": "The crystal's structure or ground state is in some doubt; see the notes after the results.", "structure": {"cell": {"a": 5.958, "b": 19.377, "c": 6.662, "beta": 92.75}, "sites": [["Bi", "4e", 0, 0.0615, 0.25], ["Br", "4e", 0, 0.6639, 0.25], ["Cl", "8f", 0.2564, 0.036, 0.5958], ["Cl", "8f", 0.1887, 0.1616, 0.0045]], "relaxed_in": "r²SCAN+rVV10", "starting_structure": "a calculated one from the Alexandria database"}, "values": {"refractive_index_at_long_wavelengths": 2.09, "electronic_permittivity": 4.36, "refractive_index_at_589_nm": 2.2, "refractive_index_at_589_nm_by_polarisation": {"along b": 2.0, "at 43° from a": 2.0, "at 46° from c": 2.56}, "birefringence_at_long_wavelengths": 0.475, "birefringence_at_589_nm": 0.561, "abbe_number": 12, "onset_of_direct_absorption_at_1_per_μm_eV": 3.39, "onset_above_band_gap_eV": 0.27, "onset_of_direct_absorption_at_10_per_μm_eV": 3.79, "direct_absorption_at_589_nm_per_μm": 0, "efficiency_of_an_ideal_solar_cell_0.5_μm_thick_by_direct_absorption_percent": 2.0}, "ground_state": {"method": "r²SCAN+rVV10", "program": "dft", "energy_above_hull_meV_per_atom": 56, "magnetic_order": "none"}, "notes_on_the_results": {"notes": ["Every transition is moved up by 0.82 eV, which without the coupling would make the least direct gap 3.55 eV, as in HSE06. The coupling narrows r²SCAN's least direct gap by 0.43 eV, to 2.30 eV, which the shift makes 3.12 eV. The band gap is taken as 3.12 eV too, since the change in r²SCAN's would leave the one in HSE06 at 3.13 eV, above that direct gap.", "Some polarisation reaches 1 per μm at 3.33 eV, and at 3.52 eV all of them do, a spread of 0.19 eV. The first polarisation lies along b and the last at 27° from a, 90° apart.", "Up to 10 eV, the mean ε₂, smoothed by 0.1 eV, has peaks of 11 at 4.9 eV, 3.9 at 6.2 eV and 3.9 at 7.4 eV.", "Sunlight (AM1.5G) offers 1.3 mA/cm² above the band gap of 3.12 eV, of which a film 500 nm thick on a mirror, with no reflection at its front, absorbs 0.8. With only the radiative loss of a perfect absorber with that gap, a film's efficiency would be 2.0%.", "Without the coupling, by the same functional and shift, absorption would reach 1 per μm at 3.79 eV, which is 0.25 eV above its band gap of 3.54 eV; the spread between polarisations would be 0.47 eV; the index at 589 nm would be 2.14; the Abbe number would be 15.4; a film's efficiency would be 0.4%.", "HSE06's own gap with the coupling is 2.87 eV, where this spectrum takes 3.12.", "The remaining notes are on the crystal's structure and ground state.", "The crystal's relaxation moved far from the starting structure."]}, "run_times": {"this_property": ["r²SCAN single point, 2 runs (12 atoms): 10 s (36 k-points) and 20 s (108 k-points) on 4 vCPUs (Intel Xeon).", "r²SCAN single point with band energies (12 atoms, 36 k-points, bands at 66 k-points): 11 s on 16 vCPUs (Intel Xeon).", "r²SCAN single point with band energies, 2 runs (12 atoms, 36 k-points): 13 s (bands at 15 k-points) and 32 s (bands at 37 k-points) on 4 vCPUs (Intel Xeon).", "HSE06 single point with band energies (12 atoms, 36 k-points, bands at 6 k-points): 37 s on 16 vCPUs (Intel Xeon).", "r²SCAN+SOC single point with band energies (12 atoms, 36 k-points, with a search for the band edges over many further k-points): 17 s on 16 vCPUs (Intel Xeon).", "r²SCAN+SOC single point with independent-particle optics (12 atoms, 36 k-points, 972-point k-mesh for the optics, 234 bands): 13 min on 16 vCPUs (Intel Xeon).", "r²SCAN single point with independent-particle optics (12 atoms, 36 k-points, 972-point k-mesh for the optics, 117 bands): 2.2 min on 16 vCPUs (Intel Xeon).", "r²SCAN single point with independent-particle optics (12 atoms, 48 k-points, 24-point k-mesh for the optics, 117 bands, k·p interpolation between the k-points): 98 s on 4 vCPUs (Intel Xeon).", "Together these used 4.6 vCPU-hours."]}}